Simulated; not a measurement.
{"formula": "Ge4SiS6", "space_group": "Cc", "property": "orbital make-up of the electronic states", "method": {"name": "r²SCAN+rVV10, with Löwdin's projections of the states", "program": "our DFT code", "known_error": "In our tests on 61 crystals, our DFT code and VASP agreed within 0.05 eV on a centre and 1 point on a share nine times in ten, but another choice of orbitals often changes a share by 10 to 60% of itself, and typically moves a centre by 0.1 eV, or by 0.3 for an early metal's d and 0.7 for a metal's p."}, "notes": ["Our DFT code projects the states on free atoms' orbitals, made orthogonal by Löwdin's method, and our own script averages over energy, so counts and shares are approximate.", "A shell's centre is the mean energy of the middle 80% of its filled states, over all its element's atoms, and its marks are the means around their 10% and 90% points. Its count includes its share of the bonds, so a formally empty shell has one too.", "Energies are from the valence-band top, and states are counted down to −17 eV. A shell may have gaps between its marks, so its centre is a mean and needn't be a level. Weight in a distant band can pull a mark far out, and the centre too.", "The shares of the highest filled and the lowest empty state are means over any states that are degenerate with them. Those within 0.3 eV can differ, since a flatter band nearby can outweigh that state.", "The rest of the states lies in shells that aren't named, such as most elements' outer s, or in no orbital, as between the atoms.", "The remaining notes are on the crystal's structure and ground state.", "The gap in r²SCAN+rVV10 is typically 20 to 30% too narrow, by our tests."], "structure": {"cell": {"a": 13.762, "b": 6.585, "c": 12.298, "beta": 110.94}, "sites": [["Ge", "4a", 0, 0.0534, 0], ["Ge", "4a", 0.0424, 0.3742, 0.2851], ["Ge", "4a", 0.2261, 0.2797, 0.7194], ["Ge", "4a", 0.3701, 0.0943, 0.0613], ["Si", "4a", 0.3175, 0.2331, 0.2897], ["S", "4a", 0.0644, 0.2469, 0.4642], ["S", "4a", 0.2306, 0.2474, 0.11], ["S", "4a", 0.2505, 0.0004, 0.8622], ["S", "4a", 0.3068, 0.4968, 0.3863], ["S", "4a", 0.3717, 0.2288, 0.6609], ["S", "4a", 0.4812, 0.2301, 0.3225]], "relaxed_in": "r²SCAN+rVV10", "starting_structure": "a calculated one from the Alexandria database"}, "values": {"filled_shells": {"Ge 4s": {"electrons_per_atom": 1.8, "centre_eV": -6.48, "lower_mark_eV": -11.5, "upper_mark_eV": -0.8}, "Ge 4p": {"electrons_per_atom": 1.9, "centre_eV": null, "lower_mark_eV": null, "upper_mark_eV": -0.7}, "Si 3p": {"electrons_per_atom": 2.2, "centre_eV": null, "lower_mark_eV": null, "upper_mark_eV": -3.2}, "S 3p": {"electrons_per_atom": 4.5, "centre_eV": -3.11, "lower_mark_eV": -7.0, "upper_mark_eV": -0.9}}, "shares_within_0.3_eV_of_the_valence_band_top_percent": {"S 3p": 58, "Ge 4p": 20, "Ge 4s": 18, "Si 3p": 1, "the rest": 3}, "shares_within_0.3_eV_of_the_conduction_band_bottom_percent": {"Ge 4p": 63, "S 3p": 16, "Ge 4s": 3, "Si 3p": 2, "the rest": 16}, "shares_of_the_highest_filled_state_percent": {"S 3p": 63, "Ge 4p": 19, "Ge 4s": 16, "the rest": 3}, "shares_of_the_lowest_empty_state_percent": {"Ge 4p": 64, "S 3p": 15, "Si 3p": 3, "Ge 4s": 1, "the rest": 17}}, "ground_state": {"method": "r²SCAN+rVV10", "program": "our DFT code", "energy_above_hull_meV_per_atom": 123, "magnetic_order": "none"}, "notes_on_the_results": {"notes": ["Part of Ge 4p lies far down, among the s bands, which pull its lower mark down to −12.5 eV, and can pull its centre too, which comes out at −3.98 eV, so neither is given as a value.", "Part of Si 3p lies far down, among the s bands, which pull its lower mark down to −13.8 eV, and can pull its centre too, which comes out at −7.62 eV, so neither is given as a value."]}, "run_times": {"this_property": ["Our DFT code, r²SCAN+rVV10 single point with density of states (22 atoms, 5×5×5 k-mesh, 10×10×10 k-mesh for the density of states): 3.6 min on 16 vCPUs (AMD EPYC)."]}}